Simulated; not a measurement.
{"material": "amorphous SiO₂/largely crystalline HfO₂ with an oxide layer of 75% Tc and 25% Ba", "family": "dipole layers between amorphous silica and largely crystalline hafnia", "design": {"dopant": "Tc", "codopant": "Ba", "share": 25}, "added_cations_1e14_per_cm2": {"Ba": 1.81, "Tc": 5.44}, "method": "Learned potentials made this structure. NEP89 quenched the two films, and PET-MAD relaxed them, and then, with every mass set to 25 u, melted the middle of the stack at 5000 K, held it at 3200 K for 4.5 ps, cooled it to 1400 K in 9 ps and then to 100 K, and relaxed it. r²SCAN at 500 eV (PAW, Γ point, dipole correction) then relaxed it for up to 12 steps, towards 0.12 eV/Å. Atoms tagged 0 stayed where the potentials put them, and those tagged 2 moved as one body. The undoped stacks' and crystalline oxides' values were calculated beforehand in the DFT code, with the same PAW files. A threshold shift is the vacuum step of a blank, which is the same stack with a layer of HfO₂, less this stack's. In trials with Tc alone, no chain of bonds joined the silica to the hafnia in 8 of 11 cells. The shift of such a cell is that of two separate faces with the oxide between them, and not of a bonded gate stack.", "check_against_measurements": "This method missed its check: for six elements, differences between mean shifts were 0.32 V off, where 0.25 was allowed and predicting no change gives 0.44. That supports a large change's direction, and not its size. The other quantities are unchecked. No measured shift was compared for Ba. No measured shift was compared for Tc.", "limits": "There is no silicon channel, gate metal or fixed charge, and the layer was put at the interface by hand. The potentials have no explicit long-range electrostatics. PET-MAD's energies favour large dipoles more than r²SCAN's do, so it probably exaggerates differences between layers. The slab's free faces can set its gap. The melt's height is fixed by an assumed volume for each oxide, which the added thickness mostly repeats.", "note": "This is one small glass. Its step scatters from glass to glass by 0.6 to 1.2 V, depending on the layer, so only the mean of many is a prediction. A state's shares are as the DFT code divides it among the atoms, and another division would give other shares.", "zero_of_the_shifts": "The blank only adds HfO₂ to HfO₂, which should shift nothing, yet its vacuum step lies 0.26 ± 0.05 V from that of the stack with no layer, for an unknown cause. So the zero of these shifts is unsure by about that much, and those from the blank were mostly more negative than the measured ones.", "r2SCAN": {"vacuum_step_hafnia_less_silica_eV": -0.428, "slab_gap_eV": 1.695, "highest_filled_state_shares": {"Si": 0.0, "O": 0.95, "Hf": 0.04, "Tc": 0.0, "Ba": 0.0}, "lowest_empty_state_shares": {"Si": 0.0, "O": 0.51, "Hf": 0.01, "Tc": 0.48, "Ba": 0.0}, "threshold_shift_V": -1.112, "largest_force_left_eV_per_angstrom": 0.384, "dopants": {"Ba": {"effective_coordination_number": 3.33, "oxygen_bond_angstrom": 2.552, "share_of_its_oxygens_on_Si": 0.57, "share_of_its_oxygens_on_Hf": 0.0}, "Tc": {"effective_coordination_number": 3.84, "oxygen_bond_angstrom": 1.711, "share_of_its_oxygens_on_Si": 0.04, "share_of_its_oxygens_on_Hf": 0.22}}, "Si_O_Si_bridges": 46, "oxygens_on_one_Si": 4, "O_O_bonds": 0}, "structure_from_the_learned_potentials": {"cell_angstrom": [10.5, 10.5, 32.0], "elements": "Si O Si O O O O Si Si Si O Si Si O O O O O Si O O O Si Si O O Si O O Si Si O Si O O O O O Si O O Si O O O O O Si Si O O O O Si Si O O O O O O Si Si O O O O Si O Si O O O Hf Hf O Hf Hf O Hf Hf O O O O O O O O O Hf Hf Hf O O O O O O O Hf Hf Hf Hf O O O O Hf O O O Hf O O Hf O O O O O Hf O O O O O Hf O O O O Hf O Hf Hf Hf Hf O O O O O Hf O O O Tc O O Tc Tc O O Tc O O O O O O Ba O Tc O O O O Ba Tc O O O O O", "tags": "1111100100001101100111010101011000010011100001010010110000011100101110112221112112112111112221111212111212121111121222121121221211121111121112211111111111111111111111111111111", "positions_angstrom": [[6.393, 7.025, 9.554], [10.072, 8.181, 13.215], [1.101, 3.638, 10.605], [8.059, 9.019, 14.749], [7.366, 0.37, 9.968], [4.228, 0.771, 6.001], [3.615, 0.023, 8.356], [10.37, 6.422, 10.172], [8.544, 1.323, 6.117], [1.654, 8.799, 6.622], [7.317, 7.693, 6.098], [6.32, 3.353, 6.153], [7.695, 5.888, 11.794], [6.82, 3.108, 10.253], [10.498, 6.438, 8.542], [6.372, 6.065, 10.874], [7.015, 8.398, 10.01], [3.289, 8.769, 6.452], [4.272, 9.977, 6.971], [5.421, 9.847, 11.575], [0.445, 10.361, 12.041], [7.78, 6.918, 13.022], [1.027, 1.058, 5.833], [5.71, 3.219, 9.084], [3.034, 5.487, 8.018], [4.32, 2.742, 9.848], [7.544, 6.204, 6.741], [0.448, 7.844, 10.741], [8.376, 9.32, 7.982], [3.861, 3.773, 11.057], [6.63, 3.17, 11.898], [3.107, 3.1, 7.127], [0.102, 6.146, 6.963], [7.594, 2.522, 5.569], [7.888, 10.376, 5.701], [7.63, 4.375, 12.376], [9.104, 5.886, 6.434], [1.35, 9.315, 8.163], [0.581, 8.716, 12.105], [9.911, 0.151, 9.713], [0.638, 5.154, 10.877], [2.081, 4.222, 7.663], [1.308, 1.248, 7.438], [0.946, 4.78, 6.655], [2.177, 1.953, 5.054], [0.069, 2.425, 11.022], [8.712, 1.345, 7.762], [6.872, 9.679, 11.006], [7.343, 9.203, 6.702], [6.665, 4.953, 6.161], [5.008, 3.611, 12.179], [1.139, 9.95, 5.574], [6.792, 1.83, 12.702], [4.159, 5.74, 9.101], [8.544, 0.18, 8.886], [5.803, 9.532, 7.093], [6.145, 2.661, 7.632], [0.892, 7.412, 6.313], [7.179, 6.339, 8.32], [8.88, 6.201, 10.723], [1.427, 3.603, 9.023], [0.376, 0.849, 10.758], [2.012, 0.276, 8.55], [4.918, 3.121, 5.316], [2.404, 3.25, 11.548], [10.025, 1.533, 5.472], [1.858, 0.763, 10.076], [8.416, 8.382, 13.367], [5.348, 4.738, 8.714], [3.613, 2.255, 5.827], [4.812, 7.204, 9.124], [8.041, 9.451, 12.15], [1.968, 9.571, 25.097], [8.974, 7.899, 26.227], [0.234, 5.463, 24.619], [3.724, 3.506, 23.626], [8.981, 2.575, 24.013], [8.939, 2.663, 20.119], [8.983, 4.473, 25.124], [3.728, 5.296, 20.897], [5.473, 7.793, 22.432], [7.224, 6.654, 26.355], [5.495, 9.649, 21.364], [7.255, 0.977, 23.796], [5.472, 1.507, 25.801], [1.957, 9.678, 21.398], [6.596, 7.651, 18.102], [1.336, 5.815, 18.546], [0.248, 3.662, 19.504], [3.733, 8.733, 22.867], [3.715, 0.172, 25.634], [7.216, 0.171, 25.646], [5.471, 7.908, 26.22], [5.325, 6.651, 20.664], [7.238, 3.542, 23.603], [5.283, 8.819, 16.003], [5.463, 1.657, 22.05], [3.726, 9.094, 26.937], [7.219, 8.764, 22.939], [8.974, 1.503, 25.817], [8.944, 7.845, 22.478], [1.982, 2.498, 20.141], [3.73, 0.167, 21.88], [3.734, 5.466, 24.617], [3.771, 6.147, 22.743], [1.973, 1.507, 25.799], [7.239, 6.173, 22.673], [1.963, 7.0, 24.42], [7.012, 5.31, 20.826], [3.724, 0.942, 23.793], [2.922, 7.868, 15.176], [5.307, 2.013, 17.985], [1.969, 2.572, 23.999], [5.484, 4.48, 25.114], [8.956, 9.729, 21.407], [0.213, 0.169, 25.644], [5.465, 6.999, 24.415], [3.724, 6.652, 26.358], [1.179, 8.306, 17.43], [0.22, 9.089, 26.946], [5.449, 4.173, 21.433], [7.195, 0.22, 21.865], [7.214, 9.092, 26.946], [2.212, 6.735, 20.768], [1.983, 4.477, 25.116], [0.224, 6.648, 26.364], [0.164, 6.211, 22.55], [7.239, 5.464, 24.617], [0.225, 3.55, 23.616], [8.954, 1.889, 22.015], [1.942, 4.226, 21.336], [5.473, 9.572, 25.085], [5.439, 2.506, 20.124], [0.187, 8.77, 22.905], [0.236, 0.216, 21.878], [0.462, 5.391, 20.625], [5.484, 2.574, 23.99], [1.97, 7.903, 26.226], [4.141, 3.883, 16.21], [9.026, 6.607, 17.847], [0.181, 0.985, 23.801], [8.977, 6.996, 24.419], [8.968, 9.567, 25.1], [1.955, 7.82, 22.458], [2.491, 5.784, 13.388], [0.108, 3.923, 16.604], [1.978, 1.691, 22.067], [5.078, 8.205, 17.55], [3.761, 6.881, 17.525], [1.718, 2.036, 17.966], [0.186, 2.359, 17.185], [8.892, 7.768, 19.051], [3.727, 3.749, 19.571], [7.851, 7.306, 20.473], [5.196, 2.573, 16.348], [3.697, 1.26, 20.148], [1.292, 6.044, 15.895], [7.217, 1.303, 20.132], [0.215, 1.276, 20.174], [9.186, 2.012, 18.025], [10.327, 7.494, 20.034], [4.09, 0.829, 12.716], [4.536, 9.456, 18.517], [1.897, 6.802, 17.251], [8.858, 9.324, 18.442], [3.604, 5.291, 10.563], [4.723, 7.357, 13.185], [4.705, 1.281, 15.305], [8.161, 0.94, 14.622], [3.096, 7.335, 13.568], [2.172, 8.573, 12.546], [0.119, 1.37, 15.788], [7.119, 3.746, 19.533], [8.999, 4.678, 20.966], [6.764, 3.028, 15.844]]}, "structure_after_r2SCAN": {"cell_angstrom": [10.5, 10.5, 32.0], "elements": "Si O Si O O O O Si Si Si O Si Si O O O O O Si O O O Si Si O O Si O O Si Si O Si O O O O O Si O O Si O O O O O Si Si O O O O Si Si O O O O O O Si Si O O O O Si O Si O O O Hf Hf O Hf Hf O Hf Hf O O O O O O O O O Hf Hf Hf O O O O O O O Hf Hf Hf Hf O O O O Hf O O O Hf O O Hf O O O O O Hf O O O O O Hf O O O O Hf O Hf Hf Hf Hf O O O O O Hf O O O Tc O O Tc Tc O O Tc O O O O O O Ba O Tc O O O O Ba Tc O O O O O", "tags": "1111100100001101100111010101011000010011100001010010110000011100101110112221112112112111112221111212111212121111121222121121221211121111121112211111111111111111111111111111111", "positions_angstrom": [[6.365, 7.052, 9.527], [9.976, 8.207, 13.22], [1.087, 3.601, 10.601], [7.921, 9.142, 14.665], [7.333, 0.416, 9.917], [4.228, 0.771, 6.001], [3.615, 0.023, 8.356], [10.379, 6.414, 10.18], [8.544, 1.323, 6.117], [1.654, 8.799, 6.622], [7.317, 7.693, 6.098], [6.32, 3.353, 6.153], [7.678, 5.959, 11.78], [6.825, 3.121, 10.269], [10.498, 6.438, 8.542], [6.355, 6.115, 10.859], [6.91, 8.461, 9.965], [3.289, 8.769, 6.452], [4.272, 9.977, 6.971], [5.405, 9.995, 11.587], [0.533, 10.302, 12.044], [7.706, 6.992, 13.003], [1.027, 1.058, 5.833], [5.718, 3.214, 9.091], [3.034, 5.487, 8.018], [4.325, 2.737, 9.841], [7.544, 6.204, 6.741], [0.531, 7.788, 10.798], [8.376, 9.32, 7.982], [3.852, 3.755, 11.051], [6.641, 3.221, 11.91], [3.107, 3.1, 7.127], [0.102, 6.146, 6.963], [7.594, 2.522, 5.569], [7.888, 10.376, 5.701], [7.618, 4.447, 12.366], [9.104, 5.886, 6.434], [1.35, 9.315, 8.163], [0.585, 8.66, 12.171], [9.884, 0.109, 9.754], [0.583, 5.105, 10.874], [2.081, 4.222, 7.663], [1.308, 1.248, 7.438], [0.946, 4.78, 6.655], [2.177, 1.953, 5.054], [0.068, 2.38, 11.035], [8.712, 1.345, 7.762], [6.824, 9.744, 10.965], [7.343, 9.203, 6.702], [6.665, 4.953, 6.161], [5.008, 3.613, 12.172], [1.139, 9.95, 5.574], [6.821, 1.924, 12.792], [4.159, 5.727, 9.098], [8.544, 0.18, 8.886], [5.803, 9.532, 7.093], [6.145, 2.661, 7.632], [0.892, 7.412, 6.313], [7.179, 6.339, 8.32], [8.872, 6.284, 10.723], [1.429, 3.59, 9.02], [0.386, 0.801, 10.774], [2.012, 0.276, 8.55], [4.918, 3.121, 5.316], [2.398, 3.237, 11.542], [10.025, 1.533, 5.472], [1.846, 0.768, 10.061], [8.334, 8.467, 13.318], [5.358, 4.733, 8.718], [3.613, 2.255, 5.827], [4.79, 7.198, 9.086], [8.028, 9.486, 12.052], [1.629, 8.752, 25.699], [8.635, 7.081, 26.83], [-0.104, 4.644, 25.221], [3.387, 2.699, 24.236], [8.645, 1.758, 24.622], [8.624, 1.842, 20.724], [8.645, 3.654, 25.727], [3.428, 4.507, 21.471], [5.123, 6.99, 23.045], [6.886, 5.836, 26.957], [5.158, 8.839, 21.962], [6.921, 0.174, 24.402], [5.133, 0.688, 26.404], [1.618, 8.864, 21.99], [6.318, 7.358, 18.913], [1.77, 4.726, 18.877], [-0.053, 2.933, 20.062], [3.39, 7.939, 23.473], [3.376, -0.647, 26.236], [6.877, -0.648, 26.248], [5.133, 7.089, 26.823], [5.057, 5.853, 21.254], [6.904, 2.74, 24.197], [5.26, 8.592, 16.683], [5.138, 0.849, 22.644], [3.388, 8.275, 27.54], [6.862, 7.984, 23.552], [8.636, 0.684, 26.42], [8.581, 7.071, 23.138], [1.692, 1.688, 20.725], [3.393, -0.639, 22.478], [3.396, 4.647, 25.22], [3.446, 5.346, 23.322], [1.635, 0.688, 26.402], [6.922, 5.397, 23.276], [1.624, 6.182, 25.023], [6.714, 4.486, 21.462], [3.392, 0.136, 24.395], [2.806, 7.416, 15.412], [5.146, 1.262, 18.5], [1.636, 1.756, 24.607], [5.146, 3.661, 25.717], [8.628, 8.902, 22.003], [-0.125, -0.65, 26.247], [5.126, 6.181, 25.017], [3.385, 5.834, 26.96], [0.926, 6.884, 17.489], [-0.119, 8.27, 27.548], [5.134, 3.378, 22.052], [6.867, -0.58, 22.463], [6.875, 8.274, 27.548], [1.839, 5.9, 21.365], [1.645, 3.658, 25.718], [-0.114, 5.83, 26.966], [-0.206, 5.425, 23.138], [6.901, 4.645, 25.219], [-0.11, 2.749, 24.199], [8.634, 1.034, 22.619], [1.673, 3.39, 21.935], [5.134, 8.754, 25.688], [5.131, 1.717, 20.742], [-0.146, 7.969, 23.507], [-0.102, -0.578, 22.475], [0.139, 4.53, 21.314], [5.144, 1.761, 24.602], [1.632, 7.084, 26.828], [4.409, 3.578, 17.058], [8.277, 5.717, 18.209], [-0.147, 0.177, 24.406], [8.638, 6.178, 25.022], [8.629, 8.748, 25.702], [1.62, 7.023, 23.062], [2.776, 5.611, 13.341], [-0.232, 3.585, 17.407], [1.653, 0.87, 22.659], [4.884, 7.845, 18.14], [3.814, 6.362, 17.847], [1.418, 1.474, 18.513], [-0.109, 1.953, 17.8], [8.628, 6.785, 19.451], [3.469, 2.935, 20.176], [7.76, 6.421, 21.024], [5.354, 2.184, 17.045], [3.381, 0.461, 20.733], [2.005, 4.763, 16.133], [6.914, 0.502, 20.722], [-0.099, 0.516, 20.765], [8.929, 1.39, 18.586], [10.184, 6.265, 20.044], [4.285, 0.922, 13.023], [4.063, 8.93, 19.104], [2.093, 5.683, 17.531], [8.812, 8.346, 18.899], [3.606, 5.274, 10.555], [4.726, 7.544, 13.471], [4.992, 1.22, 15.641], [8.09, 1.025, 14.818], [3.112, 7.2, 13.759], [2.097, 8.418, 12.815], [-0.132, 1.161, 16.281], [6.793, 2.96, 20.131], [8.679, 3.764, 21.642], [7.002, 2.598, 16.852]]}, "run_times": ["melt and quench of 2 cells with the learned potential PET-MAD, 64 runs (175 atoms): 2,248 to 10,662 s each on 4 vCPUs (AMD EPYC, Intel Xeon).", "r²SCAN relaxation, 127 runs (175 atoms): 218 to 2,602 s each on 16 vCPUs (AMD EPYC, Intel Xeon).", "HSE06 single point, 2 runs (175 atoms): 895 to 1,028 s each on 16 vCPUs (AMD EPYC)."]}